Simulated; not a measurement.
{"formula": "Lu3O2F5", "space_group": "Pnma", "property": "Bader charges", "method": {"name": "r²SCAN, with Bader's analysis of the density", "program": "our DFT code", "known_error": "In our tests on over 100 crystals, our DFT code's and VASP's mean charges of an element differed by 0.01 e in the median, and by about 0.3 e at most, in perchlorates, where our DFT code's match a calculation with all the electrons."}, "notes": ["A Bader charge is not an oxidation state: in a salt it's usually smaller, and in an alloy it also counts how the atoms share the space.", "Our own script averages the atoms' charges, and gives any maximum of the density on a bond between two like atoms of a non-metal or metalloid to those atoms.", "The remaining notes are on the crystal's structure and ground state.", "The gap of a halide in r²SCAN is typically 25 to 35% too narrow, by our tests."], "structure": {"cell": {"a": 5.527, "b": 16.869, "c": 5.255}, "sites": [["Lu", "4c", 0.2376, 0.25, 0.0435], ["Lu", "8d", 0.1732, 0.0973, 0.461], ["O", "8d", 0.0381, 0.6685, 0.7982], ["F", "4c", 0.1104, 0.25, 0.6421], ["F", "8d", 0.118, 0.5138, 0.7146], ["F", "8d", 0.1647, 0.6256, 0.3258]], "relaxed_in": "r²SCAN", "starting_structure": "a calculated one from the Materials Project"}, "values": {"mean_charges_e": {"Lu": 2.3, "O": -1.4, "F": -0.82}, "mean_basin_volumes_Å3": {"Lu": 11.4, "O": 12.7, "F": 12.5}}, "ground_state": {"method": "r²SCAN", "program": "our DFT code", "energy_above_hull_meV_per_atom": 0, "magnetic_order": "none"}, "run_times": {"this_property": ["Our DFT code, r²SCAN single point with Bader charges (40 atoms, 100 k-points): 28 s on 16 vCPUs (AMD EPYC)."]}}